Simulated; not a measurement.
{"formula": "NaLa(SO4)2·H2O", "space_group": "P3_121", "property": "Pockels effect", "method": {"name": "r²SCAN perturbation theory for χ⁽²⁾, the Raman tensors, the Born charges and the vibrations at Γ, in a clamped cell at 0 K and at low optical frequency", "program": "The DFT code, with our own scripts for combining those by Veithen, Gonze and Ghosez's formula", "known_error": "In our tests of χ⁽²⁾, from which the electrons' part follows, on 17 crystals with gaps over 1.5 eV in r²SCAN, a main entry was typically 15% from the one measured with infrared light and at worst 3 times it, in NaNO₂, and small entries were far rougher."}, "notes": ["The electrons' response keeps r²SCAN's own gap, which is about 5.6 eV on its k-mesh, though a mesh can miss the band edges. The electrons' part of r doesn't rest on the vibrations, and is given for its own best directions.", "The groups that contain hydrogen are held in one orientation here. In a real crystal such groups often turn or are disordered, which can average their share of the effect away.", "The remaining notes are on the crystal's structure and ground state.", "The gap in r²SCAN is typically 20 to 30% too narrow, by our tests."], "caution": "Some of these results are doubtful; see the notes after them.", "values": {"largest_r_pm_per_V": null, "largest_n3r_pm_per_V": null, "largest_n3r_over_the_permittivity_along_the_field_pm_per_V": null, "largest_electrons_part_pm_per_V": 0.01, "refractive_indices_for_light_polarised": {"across c": 1.579, "along c": 1.628}}, "measured": ["Measured: refractive index 1.564 (single crystal, at 589 nm, in the basal plane).", "Measured: refractive index 1.586 (single crystal, at 589 nm, along c)."], "structure": {"cell": {"a": 7.075, "c": 12.956}, "sites": [["Na", "3a", 0.4759, 0, "1/3"], ["La", "3b", 0.435, 0, "5/6"], ["H", "6c", 0.06, 0.9534, 0.5311], ["S", "6c", 0.0119, 0.4551, 0.413], ["O", "3b", 0.0762, 0, "5/6"], ["O", "6c", 0.1171, 0.6191, 0.8459], ["O", "6c", 0.1322, 0.3953, 0.9854], ["O", "6c", 0.1345, 0.64, 0.3412], ["O", "6c", 0.1607, 0.4068, 0.473]], "relaxed_in": "r²SCAN", "starting_structure": "a measured one from the Crystallography Open Database"}, "ground_state": {"method": "r²SCAN", "program": "dft", "energy_above_hull_meV_per_atom": 0, "magnetic_order": "none"}, "notes_on_the_results": {"notes": ["No r is given. A vibration at Γ is imaginary, at 148i cm⁻¹, so in r²SCAN the crystal would distort, unless zero-point motion or heat holds it. The ions' response is given only at a minimum. That vibration's kinetic energy is 50% O and 46% H. Moving the atoms along the vibration at 148i cm⁻¹ would lower the space group to P3_1.", "The remaining notes are on the crystal's structure and ground state.", "Learned potentials relaxed some other structures of this formula and put them higher, and DFT didn't calculate them, so one may still be lower."]}, "run_times": {"this_property": ["r²SCAN DFPT Raman tensors and χ⁽²⁾ with their ground state (45 atoms, 18 k-points, further k-points of its own for the field's response): 95 s on 16 vCPUs (Intel Xeon).", "r²SCAN DFPT Γ-point phonons, permittivity and Born charges with their ground state (45 atoms, 36 k-points, further k-points of its own for the field's response): 4.6 min on 16 vCPUs (Intel Xeon).", "Together these used 98 vCPU-minutes."]}}